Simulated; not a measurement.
{"formula": "LiTlUTe3", "space_group": "Cmcm", "property": "electric field gradients and quadrupole couplings", "method": {"name": "r²SCAN+rVV10", "program": "dft", "known_error": "In our tests on 74 crystals, none a known magnet or with a U, 83 quadrupole couplings lay typically 10% from the measured ones, but small ones can be far off, and in four salts with nearly degenerate d orbitals Fe's Mössbauer splittings were mostly 1.6 to 3 times too large."}, "notes": ["The gradients are for atoms at rest. Vzz is the tensor's principal value of largest size. A coupling is the size of eQVzz/h, for the isotope's tabulated quadrupole moment Q (Stone, IAEA, INDC(NDS)-0833, 2021). A site's number counts its element's sites in the structure's order.", "Spin–orbit coupling is left out, which can move the gradients at and beside Tl, U and Te. In our tests it moved some heavy elements' by next to nothing, and Bi's in Bi₂Se₃ by over half.", "We haven't compared a gradient at Tl with measurement, so the known error doesn't cover it.", "The gradients are those of the magnetic state, whose order, uneven filling of the orbitals or slight distortion can give a site a gradient or an asymmetry that the structure's symmetry forbids. Where it makes a site's atoms differ, the largest is given. An NQR line leaves out the hyperfine field of that order, which would split it.", "The remaining notes are on the crystal's structure and ground state.", "A partly filled 5f shell has several states in r²SCAN, and a calculation can end in one that is up to 0.1 eV per atom above the lowest, with another gap and another ranking of the magnetic orders.", "The ground state's moments on uranium are the spins alone, without the orbital moments that spin–orbit coupling brings. The real moments on uranium, and their order, may be quite different, or they may vanish.", "With moments on an open 5f shell, the gap in r²SCAN+rVV10 was typically one to two thirds of HSE06's in our tests, both without spin–orbit coupling, which may narrow them.", "With spin–orbit coupling a gap in r²SCAN+rVV10 is usually too narrow, so it needn't be nearer the real one than the gap without.", "r²SCAN+rVV10 can choose the wrong magnetic order, or give one to a crystal that really has none."], "caution": "Some of these results are doubtful; see the notes after them.", "values": {"sites": {"Li": {"Vzz_1e21_V_per_m2": -0.039, "asymmetry": 0.51, "Vzz_axis": "along c", "isotope": "7Li", "quadrupole_coupling_size_MHz": 0.037, "highest_NQR_line_MHz": 0.02}, "Tl": {"Vzz_1e21_V_per_m2": 5.83, "asymmetry": 0.35}, "U": {"Vzz_1e21_V_per_m2": null}, "Te1": {"Vzz_1e21_V_per_m2": 4.23, "asymmetry": 0.78}, "Te2": {"Vzz_1e21_V_per_m2": 3.67, "asymmetry": 0.81}}}, "structure": {"cell": {"a": 4.503, "b": 14.655, "c": 11.644}, "sites": [["Li", "4c", 0, 0.4631, 0.25], ["Tl", "4c", 0, 0.7462, 0.25], ["U", "4a", 0, 0, 0], ["Te", "4c", 0, 0.0698, 0.25], ["Te", "8f", 0, 0.3637, 0.0516]], "relaxed_in": "r²SCAN+rVV10", "starting_structure": "a calculated one from the Open Quantum Materials Database"}, "ground_state": {"method": "r²SCAN+rVV10", "program": "dft", "energy_above_hull_meV_per_atom": 32, "magnetic_order": "antiferromagnetic"}, "notes_on_the_results": {"notes": ["In 10²¹ V/m², Vzz comes out as −5.58 (asymmetry 0.73) at U. That isn't given as a value, since the f shell may be partly filled, and this calculation can't be relied on for which of its orbitals are filled.", "Where the asymmetry is near 1, Vzz's sign and axis say little.", "The remaining notes are on the crystal's structure and ground state.", "In its magnetic order, a distortion shifts atoms by up to 0.01 Å, which is averaged out in the structure that is given.", "The ground state's band edges weren't searched for again with spin–orbit coupling, so its gap with that may be too wide."]}, "run_times": {"this_property": ["r²SCAN+rVV10 single point with electric field gradients, with its SCF unconverged (24 atoms, 144 k-points, spin-polarised): 18 min on 16 vCPUs (Intel Xeon).", "r²SCAN+rVV10 single point with electric field gradients (24 atoms, 144 k-points, spin-polarised): 23 min on 32 vCPUs (Intel Xeon).", "Together these used 17 vCPU-hours."]}}